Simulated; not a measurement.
{"formula": "BiVO4", "space_group": "I4_1/amd", "property": "the elastic constants, and the bulk, shear and Young's moduli", "method": {"name": "small strains, starting from the crystal as relaxed in PBE", "program": "our DFT code", "run_in": "PBE", "as_run": ["Our DFT code strained the relaxed crystal, in PBE."], "by_quantity": ["bulk modulus: PBE, Hill's mean"], "in_general": "The cell is strained slightly along each independent direction, its atoms are relaxed, and the elastic constants are read from the stresses, in the ground state's own method and magnetic order. The moduli are Hill's means for a dense polycrystal at 0 K. They say how a perfect crystal gives at first, and nothing of when it yields or breaks. Our DFT code, VASP or ABINIT gives the forces and stresses, and our own scripts fit the constants to them. Outside our DFT code they also relax the atoms, and they correct VASP's stress for its cutoff."}, "notes": ["Our DFT code strained the relaxed crystal, in PBE."], "caution": "Some of these results are doubtful; see the notes after them.", "values": {"bulk_modulus_in_GPa": 108, "shear_modulus_in_GPa": 35, "Young's_modulus_in_GPa": 96}, "structure": {"origin_choice": 2, "cell": {"a": 7.4, "c": 6.472}, "sites": [["Bi", "4a", 0, 0.75, 0.125], ["V", "4b", 0, 0.25, 0.375], ["O", "16h", 0, 0.0697, 0.2059]], "relaxed_in": "PBE", "starting_structure": "a measured one from the Crystallography Open Database"}, "notes_on_the_results": {"notes": ["Elastic constants in GPa (atoms relaxed under strains of about 1%, x along a and y in the plane of a and b): C₁₁ = 173, C₁₂ = 39.6, C₁₃ = 81.9, C₃₃ = 261, C₄₄ = 34.6, C₆₆ = 11.0.", "A polycrystal, by Hill's mean: bulk modulus 108 GPa, shear modulus 35.4 GPa, Young's modulus 95.7 GPa, Poisson's ratio 0.35. The crystal is so anisotropic that the mean is only a rough guide, since Reuss's and Voigt's bounds put the shear modulus between 27.8 and 43.0 GPa."]}, "run_times": {"this_calculation": ["Our DFT code, PBE relaxation in a fixed cell for the elastic constants, 2 runs (12 atoms, 5×5×5 k-mesh, 6 steps): 14 to 24 s each on 16 vCPUs.", "Our DFT code, PBE relaxation in a fixed cell for the elastic constants, 2 runs (12 atoms, 5×5×5 k-mesh, 4 steps): 12 s each on 4 vCPUs (AMD EPYC).", "Together these used 12 vCPU-minutes."]}}